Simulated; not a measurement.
{"formula": "AgCuF6", "space_group": "P312", "property": "infrared spectrum", "method": {"name": "r²SCAN, from the harmonic vibrations at Γ and the Born charges, with those charges from Berry phases, and with the electronic permittivity in HSE06", "program": "dft", "known_error": "In our tests of r²SCAN on 200 measured infrared and Raman lines of 41 crystals, half of the frequencies were within 1.6% and nine in ten within 7%, soft ones worst, but no intensity was compared with a measurement; none of those tests was on a magnet."}, "notes": ["In our tests HSE06's electronic permittivity was 5% below the measured one in MnO, and 7 to 25% below PBEsol+U's in four oxides.", "By symmetry, the optical modes are 3A1, seen in Raman spectra alone; 4A2, seen in infrared spectra alone; and 7E, seen in both Raman and infrared spectra.", "Only a few kinds of bond are examined in naming a mode's motion, so it may also stretch others.", "The lines are at their harmonic, transverse frequencies. Stability away from Γ wasn't calculated. Intensities are areas, averaged over directions and for a mole of the formula as it's written. A relative one has the largest as 100, and is null where symmetry forbids the line. Brackets give the direction of the field that is absorbed. Only the main shares of the kinetic energy are given.", "The remaining notes are on the crystal's structure and ground state.", "r²SCAN can choose the wrong magnetic order, or give one to a crystal that really has none."], "caution": "The crystal's structure or ground state is in some doubt; see the notes after the results.", "structure": {"cell": {"a": 4.852, "c": 4.649}, "sites": [["Ag", "1a", 0, 0, 0], ["Cu", "1d", "1/3", "2/3", 0.5], ["F", "6l", 0.019, 0.3515, 0.2635]], "relaxed_in": "r²SCAN", "starting_structure": "a calculated one from the Alexandria database"}, "values": {"infrared_active_lines": 11, "strongest_line_cm-1": 486, "its_intensity_km_per_mol": 1323, "total_intensity_km_per_mol": 2701, "highest_polar_longitudinal_frequency_cm-1": 595, "lines": [{"frequency_cm-1": 138, "symmetry": "E (⊥ c)", "relative_intensity": 0, "raman_active": true, "kinetic_energy": "F 91%"}, {"frequency_cm-1": 154, "symmetry": "A2 (∥ c)", "relative_intensity": 0, "raman_active": false, "kinetic_energy": "F 69%, Ag 24%"}, {"frequency_cm-1": 198, "symmetry": "E (⊥ c)", "relative_intensity": 3, "raman_active": true, "kinetic_energy": "F 74%, Ag 22%"}, {"frequency_cm-1": 233, "symmetry": "A2 (∥ c)", "relative_intensity": 4, "raman_active": false, "kinetic_energy": "F 78%, Cu 19%"}, {"frequency_cm-1": 236, "symmetry": "E (⊥ c)", "relative_intensity": 0, "raman_active": true, "kinetic_energy": "F 71%, Cu 23%"}, {"frequency_cm-1": 269, "symmetry": "A1", "relative_intensity": null, "raman_active": true, "kinetic_energy": "F 100%"}, {"frequency_cm-1": 303, "symmetry": "E (⊥ c)", "relative_intensity": 2, "raman_active": true, "kinetic_energy": "F 81%, Ag 18%"}, {"frequency_cm-1": 308, "symmetry": "A1", "relative_intensity": null, "raman_active": true, "kinetic_energy": "F 100%"}, {"frequency_cm-1": 333, "symmetry": "E (⊥ c)", "relative_intensity": 9, "raman_active": true, "kinetic_energy": "F 74%, Cu 26%"}, {"frequency_cm-1": 355, "symmetry": "A2 (∥ c)", "relative_intensity": 0, "raman_active": false, "kinetic_energy": "F 35%, Cu 34%, Ag 31%"}, {"frequency_cm-1": 444, "symmetry": "E (⊥ c)", "relative_intensity": 17, "raman_active": true, "kinetic_energy": "F 91%", "motion": "stretches Cu–F"}, {"frequency_cm-1": 473, "symmetry": "A1", "relative_intensity": null, "raman_active": true, "kinetic_energy": "F 100%", "motion": "stretches Cu–F"}, {"frequency_cm-1": 486, "symmetry": "A2 (∥ c)", "relative_intensity": 100, "raman_active": false, "kinetic_energy": "F 77%, Cu 19%", "motion": "stretches Cu–F"}, {"frequency_cm-1": 489, "symmetry": "E (⊥ c)", "relative_intensity": 68, "raman_active": true, "kinetic_energy": "F 79%, Cu 20%", "motion": "stretches Cu–F"}]}, "ground_state": {"method": "r²SCAN", "program": "dft", "energy_above_hull_meV_per_atom": 12, "magnetic_order": "ferrimagnetic"}, "notes_on_the_results": {"notes": ["The Born charges, as means over directions and each element's atoms, are 3.28 for Ag, 3.32 for Cu and −1.10 for F. A line's dipole needn't follow from the mean Born charges, since their principal values run from 2.88 to 4.18 for Cu and from −2.35 to −0.36 for F.", "The remaining notes are on the crystal's structure and ground state.", "Another structure of this formula, one from Alexandria in space group R-3, lies 11 meV per atom below the crystal.", "Without a U, the gap in r²SCAN of a compound with moments on an open d shell can be several times too narrow."]}, "run_times": {"this_property": ["r²SCAN finite-difference Γ-point phonons with their ground state (8 atoms, 7×7×7 k-mesh, spin-polarised): 1.7 min on 16 vCPUs (Intel Xeon).", "r²SCAN single point with Berry-phase polarisation (8 atoms, 8×8×8 k-mesh, spin-polarised): 24 s on 4 vCPUs (Intel Xeon).", "r²SCAN single point with Berry-phase polarisation, 8 runs (8 atoms, 8×8×8 k-mesh, spin-polarised): 12 to 43 s each on 16 vCPUs, summing to 3.9 min.", "HSE06 single point (8 atoms, 96 k-points, spin-polarised): 22 s on 16 vCPUs (Intel Xeon).", "HSE06 DFPT permittivity and Born charges with their ground state (8 atoms, 96 k-points, further k-points of its own for the field's response, spin-polarised): 2.2 min on 16 vCPUs (AMD EPYC).", "Together these used 2.2 vCPU-hours."]}}